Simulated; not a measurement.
{"material": "ZrCu₅ on 6H-SiC(000-1)", "family": "contacts to silicon carbide", "design": {"semiconductor": "6H-SiC", "face": "(000-1)", "contact": "ZrCu5"}, "name": "ZrCu₅ on 6H-SiC(000-1)", "semiconductor": "6H-SiC", "semiconductor_face": "(000-1)", "contact": "ZrCu5", "contact_structure": "relaxed from COD 1524372", "contact_space_group": "F-43m", "spin": "none, so any magnetic order is left out", "terminating_element": null, "segregated_element": null, "method": "Periodic cells of alternating semiconductor and contact, each with two interfaces and its own orientation of the contact, which takes the strain. The learned potential PET-MAD chose each cell's endings and arrangement. Our DFT code then relaxed all but the semiconductor's middle in r²SCAN (PAW, 480 eV). A barrier joins r²SCAN's Fermi level to the bulk's HSE06 band edges through the electrostatic potential in that middle, with spin–orbit coupling in the valence edge. It is the named face's, and the interface energy is the mean of that face's and the opposite one's. The interface energy is against the bulk semiconductor and the strained contact, whose strain energy is the learned potential's, at the chemical potentials given, which are in the middle of any range that is left free, and against the pure element for any added atoms. That with no reservoir has each cell at the potentials that favour it least, of those that the two crystals allow. A relaxation has settled once its forces are under 0.12 eV/Å and the next step promises under 0.03 eV, or once they are under 0.35 eV/Å and two steps have gained under 0.03 eV.", "check_against_measurements": {"summary": "This method failed its comparison with measurements on such contacts. Against 8 published barriers of cleanly laid or reacted contacts on bare 6H-SiC, it was 0.39 eV off (root mean square), and 0.18 eV too high on average. Seven more, on oxygen-covered 3C-SiC, were 0.71 eV too low. Over all 15, the difference between two contacts was 0.51 eV off, which is worse than the 0.41 eV of predicting none, and had the right sign in only 12 of 23 pairs that differ by 0.2 eV or more. Most compounds, and interface energies, are unchecked. The calculated gaps are 0.11 to 0.14 eV under the measured ones in Hara's thesis (Kyoto University). So these values are this method's, and aren't known to be a real contact's.", "properties": {}}, "notes": ["on this polar face the barrier is rough, as the potential's slope in the semiconductor's middle is followed in a straight line to the face", "every interface is clean and at 0 K; the search lets the outer 3 to 4 Å of each crystal mix, which for a reactive metal can take up most or all of the contact, as that may be only 11 Å thick", "the search is short and can miss the lowest arrangement, and the barriers have no image lowering or band bending", "the k-mesh is shifted to leave out the zone's centre, so states at a band's very edge aren't sampled; a negative barrier means that the Fermi level lies in the band, and its size is rough", "VASP supplied the band edges' small steps from the k-mesh to the true extrema, and the spin–orbit shift", "the search could add or remove outer atoms, so the element that meets the contact needn't be the one that usually ends this face"], "electron_barrier_eV": 1.67, "hole_barrier_eV": 1.24, "hse06_band_gap_eV": 2.91, "interface_energy_J_per_m2": 1.73, "interface_energy_with_no_reservoir_J_per_m2": 1.87, "values_are": "means over the cells", "cells_without_a_result": 0, "barrier_standard_error_eV": 0.19, "barrier_standard_error_is": "from the 0.27 eV by which such a contact's cells usually scatter", "chemical_potentials_against_the_elements_eV": {"Si": -0.36, "C": -0.36, "Zr": -0.41, "Cu": -0.08}, "cells": [{"contact_face": "(111)", "contact_strains_percent": [-2.6, -2.6], "area_angstrom2": 57.4, "formula": "C63Cu51Si62Zr12", "electron_barrier_eV": 1.74, "hole_barrier_eV": 1.17, "interface_energy_J_per_m2": 1.73, "rough_electron_barrier_at_the_opposite_face_eV": 1.16, "k_mesh": [4, 4, 1], "largest_force_eV_per_angstrom": 0.084, "relaxation_settled": true, "thickest_mixed_layer_angstrom": 0.0, "contact_atoms": 63, "contact_atoms_over_3.6_angstrom_from_the_semiconductors": 45, "structure_from_the_learned_potential": {"lattice_angstrom": [[6.153, 5.329, 0.0], [-7.692, 2.664, 0.0], [-4.596, -0.916, 36.799]], "species": ["Cu", "Cu", "Cu", "Cu", "Cu", "Cu", "Cu", "Cu", "Cu", "Cu", "Cu", "Cu", "Cu", "Cu", "Cu", "Zr", "Zr", "Zr", "Si", "Si", "Si", "Si", "Si", "Si", "C", "C", "C", "C", "C", "C", "C", "Si", "Si", "Si", "Si", "Si", "Si", "Si", "C", "C", "C", "C", "C", "C", "C", "Si", "Si", "Si", "Si", "Si", "Si", "Si", "C", "C", "C", "C", "C", "C", "C", "Si", "Si", "Si", "Si", "Si", "Si", "Si", "C", "C", "C", "C", "C", "C", "C", "Si", "Si", "Si", "Si", "Si", "Si", "Si", "C", "C", "C", "C", "C", "C", "C", "Si", "Si", "Si", "Si", "Si", "Si", "Si", "C", "C", "C", "C", "C", "C", "C", "Si", "Si", "Si", "Si", "Si", "Si", "Si", "C", "C", "C", "C", "C", "C", "C", "Si", "Si", "Si", "Si", "Si", "Si", "Si", "C", "C", "C", "C", "C", "C", "C", "Si", "Si", "Si", "Si", "Si", "Si", "Si", "C", "C", "C", "C", "C", "C", "C", "Cu", "Cu", "Cu", "Cu", "Cu", "Cu", "Zr", "Zr", "Zr", "Cu", "Cu", "Cu", "Cu", "Cu", "Cu", "Cu", "Cu", "Cu", "Cu", "Cu", "Cu", "Cu", "Cu", "Cu", "Zr", "Zr", "Zr", "Cu", "Cu", "Cu", "Cu", "Cu", "Cu", "Cu", "Cu", "Cu", "Cu", "Cu", "Cu", "Cu", "Cu", "Cu", "Zr", "Zr", "Zr"], "cartesian_positions_angstrom": [[-0.212, 0.443, -14.641], [-1.803, 2.256, -14.64], [3.573, 5.301, -14.638], [-0.253, 6.674, -14.56], [-1.029, 4.435, -14.559], [1.3, 4.884, -14.559], [-3.339, 4.006, -14.439], [-5.623, 3.561, -14.438], [2.826, 3.097, -14.437], [-2.628, 6.238, -13.15], [0.538, 2.601, -13.145], [-4.048, 1.832, -13.147], [-6.603, 2.647, -12.492], [-2.059, 3.614, -12.492], [2.524, 4.404, -12.489], [-1.53, 0.892, -12.402], [0.006, 5.336, -12.171], [-4.61, 4.444, -11.149], [-3.172, 1.824, -10.439], [0.09, 1.839, -10.439], [4.62, 4.335, -10.436], [-0.038, 7.231, -10.265], [-1.622, 4.349, -10.266], [1.66, 4.415, -10.264], [-1.537, 0.89, -9.92], [1.491, 6.229, -9.77], [0.031, 3.591, -9.766], [-1.522, 6.175, -9.77], [-6.154, 3.627, -9.7], [-3.135, 3.517, -9.701], [3.137, 3.521, -9.701], [-1.538, 0.891, -7.949], [-6.143, 3.587, -7.861], [-3.108, 3.547, -7.861], [3.099, 3.53, -7.861], [1.526, 6.22, -7.857], [-1.532, 6.21, -7.857], [0.006, 3.565, -7.854], [3.085, 5.335, -7.279], [-0.008, 0.008, -7.279], [-1.539, 2.656, -7.277], [0.0, 5.331, -7.232], [-4.63, 2.661, -7.23], [1.542, 2.683, -7.229], [-3.063, 5.32, -7.231], [-4.619, 2.663, -5.342], [-3.071, 5.326, -5.342], [-1.537, 2.657, -5.364], [0.001, 5.33, -5.339], [-0.006, 0.003, -5.365], [1.54, 2.671, -5.341], [3.084, 5.335, -5.365], [-6.158, 3.554, -4.722], [3.082, 3.558, -4.722], [-3.074, 3.548, -4.722], [-1.537, 6.222, -4.72], [-1.537, 0.888, -4.724], [-0.004, 3.552, -4.72], [1.542, 6.214, -4.72], [-6.153, 3.553, -2.831], [3.077, 3.553, -2.831], [-3.077, 3.553, -2.831], [-1.538, 6.217, -2.831], [-1.538, 0.888, -2.831], [0.0, 3.553, -2.831], [1.538, 6.217, -2.831], [0.0, 1.776, -2.204], [1.538, 4.441, -2.204], [-4.615, 4.441, -2.204], [4.615, 4.441, -2.204], [-3.077, 1.776, -2.204], [-1.538, 4.441, -2.204], [0.0, 7.105, -2.204], [0.0, 1.776, -0.317], [1.538, 4.441, -0.317], [-4.615, 4.441, -0.317], [4.615, 4.441, -0.317], [-3.077, 1.776, -0.317], [-1.538, 4.441, -0.317], [0.0, 7.105, -0.317], [-4.615, 2.664, 0.307], [-3.077, 5.329, 0.307], [-1.538, 2.664, 0.307], [0.0, 5.329, 0.307], [0.0, 0.0, 0.307], [1.538, 2.664, 0.307], [3.077, 5.329, 0.307], [-4.615, 2.664, 2.2], [-3.077, 5.329, 2.2], [-1.538, 2.664, 2.2], [0.0, 5.329, 2.2], [0.0, 0.0, 2.2], [1.538, 2.664, 2.2], [3.077, 5.329, 2.2], [0.0, 1.776, 2.831], [1.538, 4.441, 2.831], [-4.615, 4.441, 2.831], [4.615, 4.441, 2.831], [-3.077, 1.776, 2.831], [-1.538, 4.441, 2.831], [0.0, 7.105, 2.831], [-0.001, 1.772, 4.722], [1.538, 4.438, 4.721], [-4.615, 4.438, 4.722], [4.614, 4.441, 4.722], [-3.074, 1.774, 4.722], [-1.539, 4.439, 4.721], [0.001, 7.103, 4.721], [-6.152, 3.55, 5.348], [3.076, 3.549, 5.348], [-3.077, 3.551, 5.348], [-1.54, 6.216, 5.345], [-1.538, 0.886, 5.355], [-0.001, 3.548, 5.345], [1.54, 6.215, 5.346], [-0.007, 3.54, 7.235], [-1.542, 6.222, 7.235], [1.548, 6.211, 7.236], [-6.154, 3.547, 7.24], [3.074, 3.55, 7.241], [-3.076, 3.549, 7.24], [-1.539, 0.884, 7.255], [-0.001, 5.324, 7.832], [-3.077, 5.326, 7.857], [-4.614, 2.66, 7.858], [1.536, 2.659, 7.859], [3.076, 5.316, 7.866], [-7.685, 2.664, 7.866], [-1.545, 2.664, 7.867], [0.001, 5.324, 9.711], [-3.05, 5.325, 9.759], [-4.626, 2.637, 9.76], [1.527, 2.682, 9.76], [-0.001, 0.013, 9.781], [3.095, 5.317, 9.782], [-1.551, 2.648, 9.782], [-1.537, 0.883, 10.368], [1.521, 6.176, 10.379], [-1.497, 6.216, 10.38], [-0.022, 3.58, 10.387], [3.094, 3.516, 10.397], [-3.111, 3.548, 10.404], [-6.134, 3.579, 10.404], [0.472, 2.711, 12.156], [-4.109, 1.661, 12.157], [-2.436, 6.22, 12.168], [-2.094, 3.542, 12.176], [-6.602, 2.706, 12.183], [2.626, 4.344, 12.19], [-4.585, 4.422, 12.312], [0.032, 5.308, 12.529], [-1.516, 0.863, 12.652], [-3.072, 2.64, 14.237], [0.807, 1.326, 14.244], [1.569, 3.517, 14.247], [-2.292, 4.858, 14.246], [-5.352, 2.208, 14.246], [3.883, 3.952, 14.248], [-0.761, 3.09, 14.259], [2.338, 5.728, 14.261], [-1.495, 7.093, 14.267], [0.024, 5.307, 15.639], [-4.591, 4.418, 15.649], [-1.514, 0.866, 15.709], [0.531, 2.638, 16.233], [-4.07, 1.746, 16.232], [-2.535, 6.196, 16.235], [-6.634, 2.647, 16.724], [2.593, 4.411, 16.724], [-2.031, 3.531, 16.723], [-1.248, 5.751, 18.233], [1.826, 2.186, 18.241], [-2.782, 1.303, 18.262], [0.277, 3.975, 18.233], [-4.326, 3.09, 18.241], [4.896, 4.871, 18.264], [1.051, 6.184, 18.233], [-3.574, 5.304, 18.243], [-0.497, 1.743, 18.263], [-6.623, 2.633, 19.688], [2.57, 4.407, 19.69], [-2.029, 3.552, 19.689], [0.025, 5.304, 20.192], [-4.59, 4.414, 20.217], [-1.513, 0.864, 20.277], [0.526, 2.611, 20.732], [-4.043, 1.76, 20.733], [-2.56, 6.221, 20.733]]}, "structure_relaxed_in_r2scan": {"lattice_angstrom": [[6.153, 5.329, 0.0], [-7.692, 2.664, 0.0], [-4.585, -0.889, 36.915]], "species": ["Cu", "Cu", "Cu", "Cu", "Cu", "Cu", "Cu", "Cu", "Cu", "Cu", "Cu", "Cu", "Cu", "Cu", "Cu", "Zr", "Zr", "Zr", "Si", "Si", "Si", "Si", "Si", "Si", "C", "C", "C", "C", "C", "C", "C", "Si", "Si", "Si", "Si", "Si", "Si", "Si", "C", "C", "C", "C", "C", "C", "C", "Si", "Si", "Si", "Si", "Si", "Si", "Si", "C", "C", "C", "C", "C", "C", "C", "Si", "Si", "Si", "Si", "Si", "Si", "Si", "C", "C", "C", "C", "C", "C", "C", "Si", "Si", "Si", "Si", "Si", "Si", "Si", "C", "C", "C", "C", "C", "C", "C", "Si", "Si", "Si", "Si", "Si", "Si", "Si", "C", "C", "C", "C", "C", "C", "C", "Si", "Si", "Si", "Si", "Si", "Si", "Si", "C", "C", "C", "C", "C", "C", "C", "Si", "Si", "Si", "Si", "Si", "Si", "Si", "C", "C", "C", "C", "C", "C", "C", "Si", "Si", "Si", "Si", "Si", "Si", "Si", "C", "C", "C", "C", "C", "C", "C", "Cu", "Cu", "Cu", "Cu", "Cu", "Cu", "Zr", "Zr", "Zr", "Cu", "Cu", "Cu", "Cu", "Cu", "Cu", "Cu", "Cu", "Cu", "Cu", "Cu", "Cu", "Cu", "Cu", "Cu", "Zr", "Zr", "Zr", "Cu", "Cu", "Cu", "Cu", "Cu", "Cu", "Cu", "Cu", "Cu", "Cu", "Cu", "Cu", "Cu", "Cu", "Cu", "Zr", "Zr", "Zr"], "cartesian_positions_angstrom": [[-0.224, 0.42, -14.678], [-1.814, 2.236, -14.681], [3.557, 5.28, -14.676], [-0.26, 6.666, -14.647], [-1.048, 4.409, -14.631], [1.291, 4.85, -14.632], [-3.35, 3.998, -14.488], [-5.62, 3.534, -14.48], [2.804, 3.069, -14.465], [-2.672, 6.246, -13.165], [0.516, 2.543, -13.166], [-4.019, 1.838, -13.163], [-6.605, 2.607, -12.531], [-2.069, 3.611, -12.526], [2.493, 4.416, -12.528], [-1.543, 0.871, -12.426], [-0.016, 5.308, -12.328], [-4.61, 4.443, -11.101], [-3.168, 1.827, -10.444], [0.091, 1.84, -10.454], [4.626, 4.334, -10.442], [-0.033, 7.189, -10.318], [-1.595, 4.373, -10.312], [1.632, 4.437, -10.314], [-1.534, 0.889, -9.936], [1.507, 6.237, -9.743], [0.031, 3.58, -9.749], [-1.53, 6.182, -9.742], [-6.158, 3.594, -9.715], [-3.106, 3.528, -9.708], [3.116, 3.542, -9.71], [-1.536, 0.889, -7.94], [-6.14, 3.579, -7.864], [-3.102, 3.552, -7.86], [3.094, 3.531, -7.862], [1.532, 6.222, -7.849], [-1.534, 6.21, -7.848], [0.008, 3.562, -7.852], [3.088, 5.332, -7.274], [-0.004, 0.009, -7.274], [-1.539, 2.657, -7.275], [0.002, 5.33, -7.228], [-4.625, 2.664, -7.226], [1.542, 2.676, -7.229], [-3.068, 5.322, -7.227], [-4.618, 2.665, -5.341], [-3.073, 5.327, -5.341], [-1.537, 2.658, -5.362], [0.001, 5.33, -5.339], [-0.005, 0.006, -5.362], [1.54, 2.669, -5.342], [3.085, 5.334, -5.362], [-6.157, 3.554, -4.721], [3.08, 3.557, -4.722], [-3.073, 3.55, -4.722], [-1.537, 6.223, -4.721], [-1.537, 0.889, -4.725], [-0.003, 3.552, -4.721], [1.543, 6.216, -4.721], [-6.153, 3.553, -2.831], [3.077, 3.553, -2.831], [-3.077, 3.553, -2.831], [-1.538, 6.217, -2.831], [-1.538, 0.888, -2.831], [0.0, 3.553, -2.831], [1.538, 6.217, -2.831], [0.0, 1.776, -2.204], [1.538, 4.441, -2.204], [-4.615, 4.441, -2.204], [4.615, 4.441, -2.204], [-3.077, 1.776, -2.204], [-1.538, 4.441, -2.204], [0.0, 7.105, -2.204], [0.0, 1.776, -0.317], [1.538, 4.441, -0.317], [-4.615, 4.441, -0.317], [4.615, 4.441, -0.317], [-3.077, 1.776, -0.317], [-1.538, 4.441, -0.317], [0.0, 7.105, -0.317], [-4.615, 2.664, 0.307], [-3.077, 5.329, 0.307], [-1.538, 2.664, 0.307], [0.0, 5.329, 0.307], [0.0, 0.0, 0.307], [1.538, 2.664, 0.307], [3.077, 5.329, 0.307], [-4.615, 2.664, 2.2], [-3.077, 5.329, 2.2], [-1.538, 2.664, 2.2], [0.0, 5.329, 2.2], [0.0, 0.0, 2.2], [1.538, 2.664, 2.2], [3.077, 5.329, 2.2], [0.0, 1.776, 2.831], [1.538, 4.441, 2.831], [-4.615, 4.441, 2.831], [4.615, 4.441, 2.831], [-3.077, 1.776, 2.831], [-1.538, 4.441, 2.831], [0.0, 7.105, 2.831], [-0.0, 1.774, 4.72], [1.539, 4.438, 4.719], [-4.614, 4.439, 4.72], [4.615, 4.441, 4.72], [-3.074, 1.775, 4.72], [-1.538, 4.44, 4.719], [0.002, 7.104, 4.719], [-6.152, 3.551, 5.343], [3.078, 3.551, 5.343], [-3.075, 3.551, 5.343], [-1.538, 6.217, 5.342], [-1.538, 0.887, 5.348], [-0.0, 3.549, 5.343], [1.541, 6.214, 5.342], [-0.004, 3.545, 7.231], [-1.538, 6.222, 7.231], [1.548, 6.211, 7.231], [-6.153, 3.548, 7.232], [3.078, 3.552, 7.233], [-3.073, 3.55, 7.233], [-1.537, 0.885, 7.243], [0.002, 5.325, 7.837], [-3.076, 5.327, 7.848], [-4.612, 2.662, 7.847], [1.539, 2.661, 7.85], [3.08, 5.32, 7.865], [-7.686, 2.665, 7.863], [-1.542, 2.662, 7.865], [0.002, 5.325, 9.718], [-3.049, 5.325, 9.745], [-4.622, 2.636, 9.744], [1.527, 2.679, 9.748], [-0.003, 0.015, 9.774], [3.099, 5.319, 9.778], [-1.55, 2.643, 9.777], [-1.535, 0.882, 10.409], [1.527, 6.183, 10.373], [-1.502, 6.214, 10.372], [-0.016, 3.575, 10.38], [3.093, 3.517, 10.383], [-3.105, 3.55, 10.381], [-6.131, 3.572, 10.382], [0.45, 2.73, 12.158], [-4.106, 1.666, 12.148], [-2.449, 6.226, 12.155], [-2.088, 3.558, 12.16], [-6.623, 2.689, 12.157], [2.621, 4.372, 12.175], [-4.606, 4.419, 12.313], [0.024, 5.323, 12.59], [-1.515, 0.879, 12.754], [-3.076, 2.664, 14.245], [0.81, 1.336, 14.246], [1.573, 3.523, 14.25], [-2.312, 4.87, 14.252], [-5.356, 2.23, 14.244], [3.87, 3.964, 14.26], [-0.763, 3.112, 14.281], [2.32, 5.744, 14.272], [-1.498, 7.098, 14.278], [0.024, 5.312, 15.664], [-4.591, 4.427, 15.684], [-1.516, 0.875, 15.721], [0.53, 2.648, 16.254], [-4.077, 1.756, 16.249], [-2.536, 6.198, 16.256], [-6.635, 2.645, 16.763], [2.588, 4.412, 16.764], [-2.032, 3.538, 16.766], [-1.248, 5.756, 18.275], [1.822, 2.192, 18.29], [-2.787, 1.302, 18.309], [0.275, 3.98, 18.276], [-4.33, 3.094, 18.28], [4.896, 4.872, 18.296], [1.048, 6.188, 18.279], [-3.572, 5.304, 18.285], [-0.497, 1.747, 18.31], [-6.635, 2.64, 19.736], [2.579, 4.414, 19.737], [-2.028, 3.543, 19.727], [0.026, 5.3, 20.255], [-4.589, 4.416, 20.272], [-1.518, 0.861, 20.329], [0.518, 2.609, 20.785], [-4.053, 1.743, 20.776], [-2.543, 6.193, 20.778]]}}, {"contact_face": "(111)", "contact_strains_percent": [-4.4, -4.4], "area_angstrom2": 73.8, "formula": "C81Cu68Si80Zr16", "electron_barrier_eV": 1.6, "hole_barrier_eV": 1.31, "interface_energy_J_per_m2": 1.72, "rough_electron_barrier_at_the_opposite_face_eV": 1.06, "k_mesh": [4, 4, 1], "largest_force_eV_per_angstrom": 0.079, "relaxation_settled": true, "thickest_mixed_layer_angstrom": 0.0, "contact_atoms": 84, "contact_atoms_over_3.6_angstrom_from_the_semiconductors": 60, "structure_from_the_learned_potential": {"lattice_angstrom": [[9.23, 0.0, 0.0], [4.615, 7.993, 0.0], [0.75, 3.109, 37.074]], "species": ["Cu", "Cu", "Cu", "Cu", "Cu", "Cu", "Cu", "Cu", "Cu", "Cu", "Cu", "Cu", "Cu", "Cu", "Cu", "Cu", "Cu", "Cu", "Cu", "Cu", "Zr", "Zr", "Zr", "Zr", "Si", "Si", "Si", "Si", "Si", "Si", "Si", "Si", "C", "C", "C", "C", "C", "C", "C", "C", "C", "Si", "Si", "Si", "Si", "Si", "Si", "Si", "Si", "Si", "C", "C", "C", "C", "C", "C", "C", "C", "C", "Si", "Si", "Si", "Si", "Si", "Si", "Si", "Si", "Si", "C", "C", "C", "C", "C", "C", "C", "C", "C", "Si", "Si", "Si", "Si", "Si", "Si", "Si", "Si", "Si", "C", "C", "C", "C", "C", "C", "C", "C", "C", "Si", "Si", "Si", "Si", "Si", "Si", "Si", "Si", "Si", "C", "C", "C", "C", "C", "C", "C", "C", "C", "Si", "Si", "Si", "Si", "Si", "Si", "Si", "Si", "Si", "C", "C", "C", "C", "C", "C", "C", "C", "C", "Si", "Si", "Si", "Si", "Si", "Si", "Si", "Si", "Si", "C", "C", "C", "C", "C", "C", "C", "C", "C", "Si", "Si", "Si", "Si", "Si", "Si", "Si", "Si", "Si", "C", "C", "C", "C", "C", "C", "C", "C", "C", "Si", "Si", "Si", "Si", "Si", "Si", "Si", "Si", "Si", "C", "C", "C", "C", "C", "C", "C", "C", "C", "Cu", "Cu", "Cu", "Cu", "Cu", "Cu", "Cu", "Cu", "Zr", "Zr", "Zr", "Zr", "Cu", "Cu", "Cu", "Cu", "Cu", "Cu", "Cu", "Cu", "Cu", "Cu", "Cu", "Cu", "Cu", "Cu", "Cu", "Cu", "Cu", "Cu", "Cu", "Cu", "Zr", "Zr", "Zr", "Zr", "Cu", "Cu", "Cu", "Cu", "Cu", "Cu", "Cu", "Cu", "Cu", "Cu", "Cu", "Cu", "Cu", "Cu", "Cu", "Cu", "Cu", "Cu", "Cu", "Cu", "Zr", "Zr", "Zr", "Zr"], "cartesian_positions_angstrom": [[6.167, 3.103, -14.862], [5.018, 1.114, -14.864], [7.315, 1.113, -14.859], [4.993, 5.124, -14.723], [7.337, 5.126, -14.721], [8.467, 7.082, -14.718], [2.68, 1.118, -14.722], [9.652, 1.118, -14.716], [13.096, 7.081, -14.714], [10.781, 3.118, -14.574], [11.926, 5.103, -14.576], [9.634, 5.103, -14.573], [3.844, 3.117, -13.439], [8.484, 3.119, -13.432], [10.779, 7.093, -13.436], [6.161, 7.111, -13.046], [6.164, 1.782, -12.834], [3.774, 5.729, -12.49], [1.55, 1.87, -12.49], [8.548, 5.736, -12.493], [6.163, 4.303, -12.456], [3.985, 0.525, -12.454], [8.345, 0.521, -12.45], [10.773, 4.443, -11.18], [6.156, 1.778, -10.514], [6.152, 7.108, -10.418], [2.963, 1.848, -10.334], [4.499, 4.505, -10.334], [9.234, 6.972, -10.331], [7.81, 4.506, -10.33], [9.343, 1.851, -10.328], [12.302, 6.972, -10.331], [4.592, 0.876, -9.918], [6.154, 3.583, -9.916], [7.718, 0.875, -9.916], [9.257, 3.572, -9.72], [3.053, 3.569, -9.723], [10.769, 6.188, -9.721], [1.539, 0.858, -9.655], [4.644, 6.234, -9.654], [7.664, 6.237, -9.654], [4.605, 0.883, -7.935], [7.704, 0.883, -7.934], [6.155, 3.566, -7.933], [9.255, 3.569, -7.876], [3.054, 3.569, -7.879], [10.769, 6.191, -7.878], [1.539, 0.88, -7.807], [4.625, 6.223, -7.806], [7.683, 6.224, -7.806], [4.621, 2.662, -7.306], [7.687, 2.662, -7.304], [6.154, 0.008, -7.305], [3.091, 0.01, -7.224], [9.217, 0.009, -7.224], [6.154, 5.314, -7.223], [1.54, 2.666, -7.228], [12.307, 5.33, -7.227], [9.23, 5.331, -7.228], [-0.008, 0.006, -5.337], [1.54, 2.668, -5.344], [3.075, 5.329, -5.343], [3.087, 0.006, -5.337], [4.62, 2.663, -5.378], [6.155, 5.319, -5.337], [6.154, 0.007, -5.377], [7.687, 2.664, -5.377], [9.234, 5.328, -5.344], [7.685, 0.894, -4.726], [9.225, 3.55, -4.722], [10.769, 6.225, -4.722], [1.539, 0.889, -4.716], [3.083, 3.55, -4.722], [4.616, 6.218, -4.716], [4.623, 0.894, -4.726], [6.153, 3.544, -4.725], [7.693, 6.218, -4.716], [7.692, 0.888, -2.831], [9.23, 3.553, -2.831], [10.768, 6.217, -2.831], [1.538, 0.888, -2.831], [3.077, 3.553, -2.831], [4.615, 6.217, -2.831], [4.615, 0.888, -2.831], [6.153, 3.553, -2.831], [7.692, 6.217, -2.831], [6.153, 1.776, -2.204], [7.692, 4.441, -2.204], [9.23, 7.105, -2.204], [9.23, 1.776, -2.204], [10.768, 4.441, -2.204], [12.307, 7.105, -2.204], [3.077, 1.776, -2.204], [4.615, 4.441, -2.204], [6.153, 7.105, -2.204], [6.153, 1.776, -0.317], [7.692, 4.441, -0.317], [9.23, 7.105, -0.317], [9.23, 1.776, -0.317], [10.768, 4.441, -0.317], [12.307, 7.105, -0.317], [3.077, 1.776, -0.317], [4.615, 4.441, -0.317], [6.153, 7.105, -0.317], [0.0, 0.0, 0.307], [1.538, 2.664, 0.307], [3.077, 5.329, 0.307], [3.077, 0.0, 0.307], [4.615, 2.664, 0.307], [6.153, 5.329, 0.307], [6.153, 0.0, 0.307], [7.692, 2.664, 0.307], [9.23, 5.329, 0.307], [0.0, 0.0, 2.2], [1.538, 2.664, 2.2], [3.077, 5.329, 2.2], [3.077, 0.0, 2.2], [4.615, 2.664, 2.2], [6.153, 5.329, 2.2], [6.153, 0.0, 2.2], [7.692, 2.664, 2.2], [9.23, 5.329, 2.2], [6.153, 1.776, 2.831], [7.692, 4.441, 2.831], [9.23, 7.105, 2.831], [9.23, 1.776, 2.831], [10.768, 4.441, 2.831], [12.307, 7.105, 2.831], [3.077, 1.776, 2.831], [4.615, 4.441, 2.831], [6.153, 7.105, 2.831], [6.153, 1.774, 4.72], [7.693, 4.438, 4.721], [9.23, 7.104, 4.72], [9.23, 1.776, 4.721], [10.767, 4.438, 4.721], [12.307, 7.102, 4.722], [3.077, 1.774, 4.72], [4.614, 4.44, 4.722], [6.152, 7.103, 4.722], [7.692, 0.886, 5.344], [9.23, 3.551, 5.355], [10.767, 6.214, 5.345], [1.538, 0.887, 5.345], [3.076, 3.55, 5.345], [4.615, 6.215, 5.355], [4.615, 0.886, 5.354], [6.153, 3.55, 5.345], [7.693, 6.214, 5.344], [6.158, 3.551, 7.233], [3.072, 3.551, 7.233], [7.692, 6.209, 7.233], [1.534, 0.888, 7.233], [10.767, 6.209, 7.233], [7.695, 0.888, 7.232], [4.615, 0.884, 7.246], [4.615, 6.214, 7.253], [9.229, 3.549, 7.254], [4.615, 2.675, 7.85], [10.781, 7.982, 7.851], [7.678, 7.982, 7.852], [12.294, 5.318, 7.86], [6.166, 5.318, 7.859], [9.23, 0.011, 7.859], [1.545, 2.656, 7.865], [9.23, 5.334, 7.865], [7.683, 2.656, 7.867], [4.616, 2.66, 9.746], [10.772, 7.987, 9.746], [7.692, 7.988, 9.747], [6.154, 5.324, 9.762], [3.079, 5.324, 9.762], [0.002, -0.005, 9.762], [10.756, 2.668, 9.769], [9.231, 5.309, 9.77], [7.706, 2.668, 9.77], [4.617, 6.212, 10.256], [4.617, 0.882, 10.278], [9.231, 3.548, 10.345], [7.69, 6.22, 10.445], [3.085, 3.545, 10.444], [10.772, 6.219, 10.444], [6.145, 3.546, 10.445], [1.545, 0.878, 10.444], [7.687, 0.878, 10.445], [9.227, 6.29, 12.063], [2.365, 2.183, 12.062], [6.856, 2.184, 12.065], [9.225, 0.878, 12.088], [11.542, 4.892, 12.087], [6.911, 4.889, 12.091], [4.61, 6.218, 12.198], [4.612, 0.89, 12.22], [4.614, 3.582, 12.558], [11.558, 7.538, 12.562], [6.896, 7.535, 12.56], [9.226, 3.554, 12.633], [6.922, 3.552, 14.232], [2.302, 3.552, 14.222], [1.146, 1.556, 14.224], [10.379, 5.546, 14.229], [8.074, 1.556, 14.229], [8.073, 5.548, 14.232], [3.453, 1.555, 14.252], [5.77, 5.546, 14.262], [5.769, 1.557, 14.259], [9.227, 7.542, 14.257], [3.451, 5.547, 14.26], [4.612, 7.554, 14.261], [4.608, 3.553, 15.652], [6.916, 7.55, 15.651], [9.224, 3.552, 15.673], [11.532, 7.549, 15.656], [6.928, 2.221, 16.245], [9.23, 6.209, 16.245], [2.293, 2.227, 16.23], [4.606, 6.22, 16.256], [11.53, 4.888, 16.74], [9.222, 0.89, 16.74], [6.921, 4.884, 16.739], [4.613, 0.887, 16.734], [5.759, 2.888, 18.283], [8.066, 6.885, 18.284], [10.373, 2.889, 18.269], [12.676, 6.888, 18.308], [4.611, 4.879, 18.288], [2.304, 0.882, 18.263], [9.225, 4.879, 18.29], [6.917, 0.877, 18.304], [3.46, 2.889, 18.264], [5.768, 6.886, 18.288], [8.075, 2.89, 18.29], [10.386, 6.889, 18.305], [11.53, 4.866, 19.72], [9.239, 0.898, 19.718], [6.916, 4.886, 19.749], [4.591, 0.898, 19.716], [4.579, 3.534, 20.269], [6.919, 7.587, 20.269], [9.255, 3.536, 20.275], [11.53, 7.552, 20.354], [9.265, 6.242, 20.78], [6.917, 2.175, 20.778], [4.569, 6.242, 20.775], [2.302, 2.222, 20.8]]}, "structure_relaxed_in_r2scan": {"lattice_angstrom": [[9.23, 0.0, 0.0], [4.615, 7.993, 0.0], [0.758, 3.106, 37.188]], "species": ["Cu", "Cu", "Cu", "Cu", "Cu", "Cu", "Cu", "Cu", "Cu", "Cu", "Cu", "Cu", "Cu", "Cu", "Cu", "Cu", "Cu", "Cu", "Cu", "Cu", "Zr", "Zr", "Zr", "Zr", "Si", "Si", "Si", "Si", "Si", "Si", "Si", "Si", "C", "C", "C", "C", "C", "C", "C", "C", "C", "Si", "Si", "Si", "Si", "Si", "Si", "Si", "Si", "Si", "C", "C", "C", "C", "C", "C", "C", "C", "C", "Si", "Si", "Si", "Si", "Si", "Si", "Si", "Si", "Si", "C", "C", "C", "C", "C", "C", "C", "C", "C", "Si", "Si", "Si", "Si", "Si", "Si", "Si", "Si", "Si", "C", "C", "C", "C", "C", "C", "C", "C", "C", "Si", "Si", "Si", "Si", "Si", "Si", "Si", "Si", "Si", "C", "C", "C", "C", "C", "C", "C", "C", "C", "Si", "Si", "Si", "Si", "Si", "Si", "Si", "Si", "Si", "C", "C", "C", "C", "C", "C", "C", "C", "C", "Si", "Si", "Si", "Si", "Si", "Si", "Si", "Si", "Si", "C", "C", "C", "C", "C", "C", "C", "C", "C", "Si", "Si", "Si", "Si", "Si", "Si", "Si", "Si", "Si", "C", "C", "C", "C", "C", "C", "C", "C", "C", "Si", "Si", "Si", "Si", "Si", "Si", "Si", "Si", "Si", "C", "C", "C", "C", "C", "C", "C", "C", "C", "Cu", "Cu", "Cu", "Cu", "Cu", "Cu", "Cu", "Cu", "Zr", "Zr", "Zr", "Zr", "Cu", "Cu", "Cu", "Cu", "Cu", "Cu", "Cu", "Cu", "Cu", "Cu", "Cu", "Cu", "Cu", "Cu", "Cu", "Cu", "Cu", "Cu", "Cu", "Cu", "Zr", "Zr", "Zr", "Zr", "Cu", "Cu", "Cu", "Cu", "Cu", "Cu", "Cu", "Cu", "Cu", "Cu", "Cu", "Cu", "Cu", "Cu", "Cu", "Cu", "Cu", "Cu", "Cu", "Cu", "Zr", "Zr", "Zr", "Zr"], "cartesian_positions_angstrom": [[6.168, 3.111, -14.87], [5.02, 1.123, -14.873], [7.317, 1.117, -14.869], [4.995, 5.135, -14.732], [7.341, 5.134, -14.734], [8.462, 7.085, -14.727], [2.677, 1.119, -14.729], [9.656, 1.123, -14.729], [13.1, 7.085, -14.729], [10.78, 3.127, -14.6], [11.927, 5.108, -14.608], [9.638, 5.107, -14.597], [3.839, 3.128, -13.456], [8.49, 3.125, -13.456], [10.782, 7.088, -13.456], [6.17, 7.115, -13.022], [6.168, 1.784, -12.843], [3.767, 5.725, -12.477], [1.552, 1.875, -12.472], [8.551, 5.737, -12.469], [6.16, 4.318, -12.458], [3.98, 0.522, -12.451], [8.358, 0.511, -12.457], [10.767, 4.442, -11.153], [6.157, 1.78, -10.549], [6.157, 7.108, -10.412], [2.953, 1.852, -10.349], [4.491, 4.513, -10.351], [9.231, 6.961, -10.348], [7.82, 4.518, -10.351], [9.359, 1.85, -10.35], [12.308, 6.964, -10.349], [4.586, 0.872, -9.927], [6.157, 3.592, -9.924], [7.726, 0.874, -9.923], [9.246, 3.563, -9.714], [3.065, 3.562, -9.712], [10.77, 6.206, -9.712], [1.542, 0.859, -9.642], [4.644, 6.234, -9.645], [7.666, 6.236, -9.641], [4.606, 0.882, -7.937], [7.708, 0.883, -7.936], [6.156, 3.569, -7.936], [9.256, 3.569, -7.868], [3.055, 3.569, -7.867], [10.769, 6.192, -7.867], [1.54, 0.88, -7.8], [4.625, 6.224, -7.803], [7.686, 6.224, -7.801], [4.622, 2.663, -7.306], [7.689, 2.663, -7.306], [6.157, 0.008, -7.304], [3.094, 0.011, -7.218], [9.216, 0.01, -7.216], [6.155, 5.314, -7.22], [1.54, 2.667, -7.218], [12.308, 5.332, -7.217], [9.231, 5.33, -7.215], [-0.008, 0.006, -5.332], [1.539, 2.668, -5.339], [3.075, 5.328, -5.338], [3.086, 0.006, -5.334], [4.62, 2.663, -5.377], [6.153, 5.319, -5.336], [6.153, 0.007, -5.375], [7.687, 2.663, -5.377], [9.232, 5.329, -5.336], [7.684, 0.894, -4.727], [9.225, 3.549, -4.722], [10.77, 6.225, -4.722], [1.54, 0.89, -4.714], [3.083, 3.55, -4.722], [4.615, 6.217, -4.714], [4.623, 0.895, -4.727], [6.154, 3.545, -4.727], [7.691, 6.218, -4.714], [7.692, 0.888, -2.831], [9.23, 3.553, -2.831], [10.768, 6.217, -2.831], [1.538, 0.888, -2.831], [3.077, 3.553, -2.831], [4.615, 6.217, -2.831], [4.615, 0.888, -2.831], [6.153, 3.553, -2.831], [7.692, 6.217, -2.831], [6.153, 1.776, -2.204], [7.692, 4.441, -2.204], [9.23, 7.105, -2.204], [9.23, 1.776, -2.204], [10.768, 4.441, -2.204], [12.307, 7.105, -2.204], [3.077, 1.776, -2.204], [4.615, 4.441, -2.204], [6.153, 7.105, -2.204], [6.153, 1.776, -0.317], [7.692, 4.441, -0.317], [9.23, 7.105, -0.317], [9.23, 1.776, -0.317], [10.768, 4.441, -0.317], [12.307, 7.105, -0.317], [3.077, 1.776, -0.317], [4.615, 4.441, -0.317], [6.153, 7.105, -0.317], [0.0, 0.0, 0.307], [1.538, 2.664, 0.307], [3.077, 5.329, 0.307], [3.077, 0.0, 0.307], [4.615, 2.664, 0.307], [6.153, 5.329, 0.307], [6.153, 0.0, 0.307], [7.692, 2.664, 0.307], [9.23, 5.329, 0.307], [0.0, 0.0, 2.2], [1.538, 2.664, 2.2], [3.077, 5.329, 2.2], [3.077, 0.0, 2.2], [4.615, 2.664, 2.2], [6.153, 5.329, 2.2], [6.153, 0.0, 2.2], [7.692, 2.664, 2.2], [9.23, 5.329, 2.2], [6.153, 1.776, 2.831], [7.692, 4.441, 2.831], [9.23, 7.105, 2.831], [9.23, 1.776, 2.831], [10.768, 4.441, 2.831], [12.307, 7.105, 2.831], [3.077, 1.776, 2.831], [4.615, 4.441, 2.831], [6.153, 7.105, 2.831], [6.152, 1.776, 4.718], [7.692, 4.44, 4.718], [9.23, 7.104, 4.718], [9.23, 1.776, 4.718], [10.767, 4.44, 4.718], [12.306, 7.105, 4.72], [3.077, 1.776, 4.718], [4.614, 4.44, 4.72], [6.152, 7.104, 4.719], [7.69, 0.889, 5.338], [9.229, 3.552, 5.347], [10.766, 6.216, 5.338], [1.538, 0.889, 5.337], [3.074, 3.551, 5.338], [4.614, 6.216, 5.344], [4.614, 0.887, 5.342], [6.154, 3.551, 5.337], [7.692, 6.216, 5.338], [6.158, 3.552, 7.224], [3.072, 3.551, 7.225], [7.694, 6.212, 7.225], [1.536, 0.891, 7.225], [10.766, 6.211, 7.226], [7.695, 0.891, 7.225], [4.614, 0.887, 7.235], [4.615, 6.215, 7.24], [9.23, 3.551, 7.243], [4.615, 2.677, 7.837], [10.78, 7.985, 7.837], [7.679, 7.985, 7.839], [12.293, 5.32, 7.843], [6.166, 5.32, 7.842], [9.23, 0.012, 7.842], [1.543, 2.659, 7.857], [9.229, 5.333, 7.858], [7.686, 2.66, 7.857], [4.616, 2.661, 9.732], [10.767, 7.993, 9.732], [7.694, 7.993, 9.735], [6.151, 5.328, 9.741], [3.078, 5.328, 9.741], [-0.0, -0.004, 9.74], [10.752, 2.671, 9.76], [9.228, 5.309, 9.762], [7.705, 2.671, 9.76], [4.614, 6.215, 10.245], [4.618, 0.889, 10.251], [9.23, 3.55, 10.379], [7.69, 6.226, 10.432], [3.086, 3.546, 10.428], [10.768, 6.227, 10.429], [6.143, 3.547, 10.427], [1.548, 0.88, 10.431], [7.682, 0.88, 10.427], [9.224, 6.26, 12.069], [2.34, 2.195, 12.065], [6.878, 2.197, 12.07], [9.216, 0.881, 12.07], [11.527, 4.882, 12.071], [6.91, 4.878, 12.075], [4.613, 6.216, 12.183], [4.606, 0.883, 12.196], [4.601, 3.565, 12.566], [11.542, 7.535, 12.565], [6.902, 7.537, 12.568], [9.22, 3.551, 12.755], [6.921, 3.557, 14.252], [2.301, 3.552, 14.24], [1.15, 1.547, 14.244], [10.378, 5.549, 14.247], [8.079, 1.555, 14.25], [8.067, 5.554, 14.254], [3.459, 1.559, 14.255], [5.768, 5.546, 14.259], [5.773, 1.558, 14.262], [9.23, 7.547, 14.258], [3.448, 5.545, 14.259], [4.611, 7.555, 14.253], [4.604, 3.551, 15.653], [6.922, 7.554, 15.667], [9.229, 3.553, 15.732], [11.532, 7.546, 15.639], [6.923, 2.222, 16.271], [9.222, 6.217, 16.272], [2.296, 2.217, 16.259], [4.607, 6.219, 16.267], [11.532, 4.888, 16.78], [9.209, 0.883, 16.785], [6.914, 4.881, 16.794], [4.615, 0.885, 16.768], [5.764, 2.89, 18.343], [8.07, 6.887, 18.346], [10.378, 2.891, 18.331], [12.681, 6.887, 18.354], [4.618, 4.882, 18.342], [2.308, 0.884, 18.324], [9.228, 4.882, 18.347], [6.918, 0.88, 18.356], [3.466, 2.892, 18.328], [5.77, 6.889, 18.343], [8.077, 2.888, 18.351], [10.389, 6.888, 18.358], [11.535, 4.867, 19.775], [9.24, 0.898, 19.775], [6.917, 4.883, 19.832], [4.597, 0.901, 19.761], [4.588, 3.542, 20.353], [6.912, 7.572, 20.35], [9.244, 3.539, 20.352], [11.531, 7.547, 20.411], [9.269, 6.239, 20.849], [6.918, 2.165, 20.857], [4.56, 6.247, 20.857], [2.296, 2.217, 20.86]]}}], "notes_on_the_results": {"notes": ["the search could add or remove atoms at the chemical potentials given, as if from a reservoir, and the interface energy includes what that gained; had the two crystals been their only source, with pure elements left over, the same cells would give 1.87 J/m², or less if those elements reacted in turn"]}, "run_times": ["structure search with the learned potential PET-MAD, 2 runs (188 to 245 atoms): 878 to 1,110 s each on 16 vCPUs (AMD EPYC).", "r²SCAN relaxation in our DFT code, 2 runs (188 to 245 atoms): 291 to 568 s each on 16 vCPUs (Intel Xeon).", "r²SCAN single point in our DFT code (188 atoms): 2,112 s on 16 vCPUs (Intel Xeon).", "r²SCAN single point in our DFT code (245 atoms): 820 s on 16 vCPUs (Intel Xeon)."]}